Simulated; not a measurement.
{"formula": "CsBiMgBr6", "space_group": "P312", "property": "effective masses", "method": {"name": "r²SCAN+rVV10 without spin–orbit coupling or phonons, as the bare bands' conductivity masses, averaged over each edge's carriers at 300 K", "program": "The DFT code and BoltzTraP2 26.3.1"}, "notes": ["A carrier's mass is the harmonic mean over directions.", "The distance to the next band is the least at one k-point, among the states within 0.1 eV of the edge.", "Spin–orbit coupling on its heavy atoms can change the masses markedly.", "Coordinates of k are in the reciprocal axes of the conventional cell.", "The remaining notes are on the crystal's structure and ground state.", "Without spin–orbit coupling, the gap in r²SCAN+rVV10 of a compound of Pb, Bi or Po can be far wider than the real one, as it is in PbTe and Bi₂Te₃.", "With spin–orbit coupling a gap in r²SCAN+rVV10 is usually too narrow, so it needn't be nearer the real one than the gap without."], "caution": "Some of these results are doubtful; see the notes after them.", "values": {"electron_mass_mₑ": 1.6, "electron_masses_by_direction_mₑ": {"in the ab plane": 1.4, "along c": 2.3}, "electron_density_of_states_mass_mₑ": 2.2, "effective_density_of_conduction_states_at_300_K_per_cm3": 7.9e+19, "conduction_bottom_at": "A", "distance_to_the_next_conduction_band_eV": 0.14, "hole_mass_mₑ": 14, "hole_masses_by_direction_mₑ": {"in the ab plane": 10, "along c": 46}, "hole_density_of_states_mass_mₑ": 21, "effective_density_of_valence_states_at_300_K_per_cm3": 2.4e+21, "valence_top_at": "near k = (0.37, −0.19, 0.49)", "distance_to_the_next_valence_band_eV": 0.35}, "structure": {"cell": {"a": 7.132, "c": 8.022}, "sites": [["Cs", "1a", 0, 0, 0], ["Bi", "1d", "1/3", "2/3", 0.5], ["Mg", "1f", "2/3", "1/3", 0.5], ["Br", "6l", 0.3768, 0.0199, 0.3014]], "relaxed_in": "r²SCAN+rVV10", "starting_structure": "a calculated one from the Alexandria database"}, "ground_state": {"method": "r²SCAN+rVV10", "program": "dft", "energy_above_hull_meV_per_atom": 43, "magnetic_order": "none"}, "notes_on_the_results": {"on_the_method": {"known_error": "We have no test on bands as narrow as its holes', whose masses depend strongly on the functional, and whose real carriers often hop as small polarons."}}, "run_times": {"this_property": ["r²SCAN+rVV10 single point with band energies, 2 runs (9 atoms, 48 k-points): 5 s (bands at 1 k-point) and 8 s (bands at 27 k-points) on 4 vCPUs (AMD EPYC).", "r²SCAN+rVV10 single point with band energies, 4 runs (9 atoms, 48 k-points): from 12 s (bands at 123 k-points) to 26 s (bands at 320 k-points) on 16 vCPUs, summing to 71 s.", "BoltzTraP2, band interpolation and Boltzmann transport (9 atoms, 6 bands, 283 irreducible k-points): 6 s on 4 vCPUs (Intel Xeon).", "Together these used 20 vCPU-minutes."]}}